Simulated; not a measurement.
{"formula": "AuSe", "space_group": "C2/m", "property": "relaxed structure and ground state", "method": {"name": "SCAN", "program": "VASP 6.6.1", "in_general": "The crystal is relaxed with density functional theory in VASP, a plane-wave PAW code, using SCAN, a meta-GGA functional, with spin. DFT starts from a learned potential's guess (PET-MAD or PET-OMat) where that lies near the starting structure, and from the starting structure too where the guess goes far. A few collinear magnetic orders are tried wherever a moment survives, and the relaxation keeps the starting symmetry unless such an order lowers it. All this is at 0 K, for perfectly ordered crystals, without zero-point energy, spin–orbit coupling, a Hubbard U or long-range dispersion forces. VASP gives the energies, forces and stresses, and our own optimiser moves the atoms and the cell, with the stress corrected for the finite cutoff.", "caveats": ["Another known form has the same space group, so a measurement may be of that."]}, "values": {"volume_Å3_per_atom": 24.72, "density_g_per_cm3": 9.27, "formation_energy_eV_per_atom": -0.166, "band_gap_eV": 0.3, "least_direct_gap_eV": 1.31, "magnetic_order": "none"}, "structure": {"cell": {"a": 8.832, "b": 3.662, "c": 6.301, "beta": 104.04}, "sites": [["Au", "2a", 0, 0, 0], ["Au", "2d", 0, 0.5, 0.5], ["Se", "4i", 0.1466, 0, 0.7253]], "relaxed_in": "SCAN", "starting_structure": "a measured one from the Crystallography Open Database", "before_relaxation": {"space_group": "C2/m", "cell": {"a": 8.355, "b": 3.663, "c": 6.262, "beta": 106.03}, "sites": [["Au", "2a", 0, 0, 0], ["Au", "2d", 0, 0.5, 0.5], ["Se", "4i", 0.162, 0, 0.732]]}}, "measured": ["Measured at an unlisted temperature: a = 8.355 Å, b = 3.663 Å, c = 6.262 Å and β = 106.03° (Rabenau and Schulz, Journal of the Less Common Metals, 1976; COD 1510294). The relaxed volume is 7.3% larger. In the measured cell, the relaxed fractional coordinates put every atom within 0.13 Å of its measured place."], "notes_on_the_results": {"notes": ["Relaxed AuSe: space group C2/m, 4 atoms in the primitive cell, 24.72 Å³ per atom, 9.27 g/cm³", "Neighbours: Au1 has 2 Se at 2.40 Å (180° apart). Au2 has 4 Se at 2.48 Å [AuSe₄ square, angles 85 to 95°]. Se has 3 Au (1 at 2.40 and 2 at 2.48 Å). The shortest Au–Au distance is 3.64 Å.", "The strongest bonds, judged by their lengths, form layers, and the shortest contact between those is Au–Se at 3.67 Å.", "Formation energy: −0.166 eV per atom, from fcc Au (space group Fm-3m) and trigonal Se (space group P3_121).", "Magnetism: no moments survive from a start with parallel spins.", "Band gap (SCAN): 0.30 eV, indirect, from the zone-boundary point k = (1, 0, −0.5) to a point near k = (1, 0.29, 0). The least direct gap is 1.31 eV, at a point near k = (0.83, 0.26, 0.14). Here k is in the reciprocal axes of the conventional cell."]}, "run_times": {"this_calculation": ["VASP, SCAN single point, 2 runs (4 atoms): 36 s (50 k-points, spin-polarised, light settings) and 57 s (240 k-points) on 4 vCPUs (Intel Xeon).", "The learned potential PET-OMat, finite-difference Hessian to precondition DFT's relaxation, 3 runs (4 atoms): 8 to 11 s each on 4 vCPUs, summing to 28 s.", "VASP, SCAN relaxation, 2 runs (4 atoms): 2.1 min (108 k-points, 4 steps) and 2.9 min (98 k-points, 5 steps) on 4 vCPUs (Intel Xeon).", "VASP, SCAN relaxation (4 atoms, 200 k-points, 3 steps): 2.5 min on 16 vCPUs (AMD EPYC).", "VASP, SCAN single point with band energies (4 atoms, 200 k-points, bands at 430 k-points): 4.3 min on 16 vCPUs (AMD EPYC).", "Together these used 2.3 vCPU-hours."]}}